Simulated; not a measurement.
{"formula": "FrGdS4", "space_group": "P4/nbm", "property": "Mössbauer parameters", "of": {"nucleus": "155Gd"}, "method": {"name": "r²SCAN+rVV10", "program": "dft", "known_error": "In our tests its isomer shifts missed 17 measured ones by 0.02 mm/s on average, of a range of 0.7."}, "notes": ["The parameters are for atoms at rest. Velocities are for the γ ray of 86.5 keV. The coupling is eQVzz, for the ground level's tabulated quadrupole moment Q of +1270 mb (Stone, IAEA, INDC(NDS)-0833, 2021).", "The isomer shift is against a source in SmPd₃, from the density at the nucleus by a straight line that is fitted to the measured shifts of 17 sites. Thirteen of those sites are in closely related silicides, and none is in an oxide. In our tests on three metals, Vzz was 0.4 to 1.6 times the measured one.", "Spin–orbit coupling is left out, which can move the gradients at and beside Gd. In our tests it moved some heavy elements' by next to nothing, and Bi's in Bi₂Se₃ by over half.", "The gradients are those of the magnetic state, whose order, uneven filling of the orbitals or slight distortion can give a site a gradient or an asymmetry that the structure's symmetry forbids.", "The remaining notes are on the crystal's structure and ground state.", "Nearly all the compounds of Fr from which the hull is built are copies of like elements' compounds, so a missing competing phase is likelier than usual.", "The gap in r²SCAN+rVV10 is typically 20 to 30% too narrow, by our tests.", "r²SCAN+rVV10 can choose the wrong magnetic order, or give one to a crystal that really has none."], "structure": {"origin_choice": 2, "cell": {"a": 5.989, "c": 8.753}, "sites": [["Fr", "2a", 0.25, 0.25, 0], ["Gd", "2b", 0.25, 0.25, 0.5], ["S", "8m", 0.1258, 0.8742, 0.3142]], "relaxed_in": "r²SCAN+rVV10", "starting_structure": "a guess, made by putting other elements into another crystal's structure, with its cell estimated from like compounds, by learned potentials and a fit to DFT's volumes"}, "values": {"sites": {"Gd": {"isomer_shift_mm_per_s": 0.57, "quadrupole_coupling_mm_per_s": 1.74, "Vzz_1e21_V_per_m2": 3.96, "asymmetry": 0, "Vzz_axis": "along c"}}}, "ground_state": {"method": "r²SCAN+rVV10", "program": "dft", "energy_above_hull_meV_per_atom": 8, "magnetic_order": "antiferromagnetic"}, "notes_on_the_results": {"notes": ["No hyperfine field is given, since in our tests at Eu and Gd its contact part was 3 to 8 times the whole measured field."]}, "run_times": {"this_property": ["r²SCAN+rVV10 single point with electric field gradients (12 atoms, 150 k-points, spin-polarised): 17 s on 16 vCPUs (AMD EPYC)."]}}